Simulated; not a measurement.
{"formula": "GaAlS3", "space_group": "Cmc2_1", "property": "electric field gradients and quadrupole couplings", "method": {"name": "r²SCAN+rVV10", "program": "dft", "known_error": "In our tests on 74 crystals, 83 quadrupole couplings of various elements lay typically 10% from the measured ones, and within 25% four times in five, though small ones can be far off."}, "notes": ["The gradients are for atoms at rest. Vzz is the tensor's principal value of largest size. A coupling is the size of eQVzz/h, for the isotope's tabulated quadrupole moment Q (Stone, IAEA, INDC(NDS)-0833, 2021). A site's number counts its element's sites in the structure's order.", "The remaining notes are on the crystal's structure and ground state.", "The gap in r²SCAN+rVV10 is typically 20 to 30% too narrow, by our tests."], "caution": "Some of these results are doubtful; see the notes after them.", "structure": {"cell": {"a": 3.599, "b": 18.502, "c": 5.874}, "sites": [["Ga", "4a", 0, 0.1181, 0], ["Al", "4a", 0, 0.3294, 0.0599], ["S", "4a", 0, 0.1112, 0.3766], ["S", "4a", 0, 0.2263, 0.7971], ["S", "4a", 0, 0.4322, 0.3275]], "relaxed_in": "r²SCAN+rVV10", "starting_structure": "a calculated one from the Alexandria database"}, "values": {"sites": {"Ga": {"Vzz_1e21_V_per_m2": 4.85, "asymmetry": 0.55, "isotope": "69Ga", "quadrupole_coupling_size_MHz": 20.1, "highest_NQR_line_MHz": 10.5}, "Al": {"Vzz_1e21_V_per_m2": -0.53, "asymmetry": 0.46, "Vzz_axis": "along a", "isotope": "27Al", "quadrupole_coupling_size_MHz": 1.87, "highest_NQR_line_MHz": 0.54}, "S1": {"Vzz_1e21_V_per_m2": 8.98, "asymmetry": 0.99, "isotope": "33S", "quadrupole_coupling_size_MHz": 15.1, "highest_NQR_line_MHz": 8.67}, "S2": {"Vzz_1e21_V_per_m2": -2.67, "asymmetry": 0.48, "isotope": "33S", "quadrupole_coupling_size_MHz": 4.49, "highest_NQR_line_MHz": 2.33}, "S3": {"Vzz_1e21_V_per_m2": -6.37, "asymmetry": 0.87, "isotope": "33S", "quadrupole_coupling_size_MHz": 10.7, "highest_NQR_line_MHz": 5.98}}}, "ground_state": {"method": "r²SCAN+rVV10", "program": "dft", "energy_above_hull_meV_per_atom": 5, "magnetic_order": "none"}, "notes_on_the_results": {"notes": ["By Löwdin's projections, Al's p orbital along the axis of Vzz holds 0.56 electrons, and the two across it 0.56 each on average. These counts move charge from anions to cations, so they compare only between sites with like neighbours, and to about 0.03 electron. In our tests an imbalance of under 0.2 electron followed the gradient poorly.", "Where the asymmetry is near 1, Vzz's sign and axis say little.", "The remaining notes are on the crystal's structure and ground state.", "The crystal lies 5 meV per atom above another structure of this formula, one built by analogy with a form of GaCrSe₃, in space group Pnma."]}, "run_times": {"this_property": ["r²SCAN+rVV10 single point with electric field gradients (10 atoms, 240 k-points): 20 s on 4 vCPUs (AMD EPYC).", "r²SCAN+rVV10 single point (10 atoms, 240 k-points): 26 s on 4 vCPUs (AMD EPYC).", "Together these used 3.1 vCPU-minutes."]}}